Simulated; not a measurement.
{"formula": "Zr5Si3", "space_group": "I4/mcm", "property": "relaxed structure and formation energy", "method": {"name": "r²SCAN", "program": "dft", "known_error": "On alloys and other crystals with few anions or none in our tests, it missed measured formation enthalpies by 0.05 eV per atom and volumes by 1.5% on average. Its competing phases and elements may have used one too. Put on one zero, their energies agreed within 0.13 meV per atom in nine of ten, but about one magnetic run in fifty ended in another state."}, "notes": ["A learned potential took the relaxation's first steps, and DFT finished it. No distortion of lower symmetry was looked for, except any that an order of spins or orbitals brings, so the crystal may be unstable against one.", "The hull is built from a list of measured and predicted phases of these elements, in the same method. Most of those were relaxed by a learned potential and then loosely by DFT, which in a few left the potential's cell as it was.", "In our tests the cohesive energies of 22 transition metals missed by 0.4 eV per atom on average, and a compound carries its elements' errors in proportion.", "The states at the Fermi level are averaged over about 0.1 eV.", "A label such as Zr1 counts that element's sites, in the structure's order.", "The formation energy is relative to ω-Zr (lower in r²SCAN than its usual form) and diamond Si."], "values": {"formation_energy_eV_per_atom": -0.836, "energy_above_hull_meV_per_atom": 55, "cohesive_energy_eV_per_atom": 6.14, "band_gap_eV": 0.0, "states_at_fermi_level_per_eV_per_atom": 0.81, "unenhanced_sommerfeld_coefficient_mJ_per_K2_per_mol_of_atoms": 1.9, "density_g_per_cm3": 5.87, "volume_Å3_per_atom": 19.11, "magnetic_order": "none", "dimensions_of_bonding": 3, "is_polar": false, "nearest_neighbours_Å": {"Si–Si": 2.51, "Zr–Si": 2.75}, "neighbours": {"Zr1": "6 Si (4 at 2.76 and 2 at 3.12 Å) and 8 Zr at 3.19 Å", "Zr2": "5 Si (1 at 2.75, 2 at 2.77 and 2 at 2.91 Å) and 11 Zr at 3.05 to 3.69 Å", "Si1": "10 Zr (8 at 2.91 and 2 at 3.12 Å)", "Si2": "1 Si at 2.51 Å and 8 Zr (2 at 2.75, 2 at 2.76 and 4 at 2.77 Å)"}, "lowest_mixture_of_other_formulas": [{"formula": "Zr3Si2", "space_group": "P4/mbm", "share_of_atoms": 0.625, "formation_energy_eV_per_atom": -0.928, "structure_is_from": "the Materials Project"}, {"formula": "Zr2Si", "space_group": "I4/mcm", "share_of_atoms": 0.375, "formation_energy_eV_per_atom": -0.827, "structure_is_from": "the Materials Project"}], "energy_above_that_mixture_meV_per_atom": 55}, "measured": ["Measured on Zr5Si3 (P63/mcm): Sommerfeld coefficient 2.92 mJ/(K²·mol of atoms) (low-temperature specific heat).", "Measured on Zr5Si3 (P63/mcm): band gap 0 eV (a metal, no gap).", "Measured on Zr5Si3 (P63/mcm): density 5.9 g/cm³.", "Measured on Zr5Si3 (P63/mcm): density 6.04 g/cm³ (X-ray).", "Measured on Zr5Si3 (P63/mcm): formation enthalpy -613 kJ/mol.", "Measured on Zr5Si3 (P63/mcm): formation enthalpy -613 kJ/mol, or -0.794 eV/atom.", "Measured on Zr5Si3 (P63/mcm): volume 18.71 Å³/atom (diffraction)."], "structure": {"cell": {"a": 6.999, "c": 12.485}, "sites": [["Zr", "4c", 0, 0, 0], ["Zr", "16l", 0.1663, 0.6663, 0.1473], ["Si", "4a", 0, 0, 0.25], ["Si", "8h", 0.3731, 0.8731, 0]], "relaxed_in": "r²SCAN", "before_relaxation": {"source": "a calculated one from the Alexandria database", "space_group": "I4/mcm", "cell": {"a": 7.008, "c": 12.496}, "sites": [["Zr", "4c", 0, 0, 0], ["Zr", "16l", 0.1666, 0.6666, 0.1476], ["Si", "4a", 0, 0, 0.25], ["Si", "8h", 0.3729, 0.8729, 0]]}}, "notes_on_the_results": {"notes": ["Another structure of this formula, a measured one (COD 1540890) in space group P6_3/mcm, lies 32 meV per atom below the crystal. That structure has a formation energy of −0.868 eV per atom and 19.3 Å³ per atom, and is listed with 16 atoms in its primitive cell. On its own mesh of k-points, that structure's gap is zero in r²SCAN.", "No lower state came from starting with parallel or opposed spins. The first, coarse run had moments, which died in the relaxation."]}, "run_times": {"relaxation_and_ground_state": ["The learned potential PET-MAD, first guess at the structure, which DFT may not use (16 atoms): 13 s on 4 vCPUs (AMD EPYC).", "r²SCAN single point, 9 runs (16 atoms): from 11 s (5×5×5 k-mesh, light settings) to 58 s (5×5×5 k-mesh, spin-polarised, light settings) on 4 vCPUs (AMD EPYC), summing to 5.1 min.", "r²SCAN single point, 3 runs (spin-polarised, light settings): from 12 s (16 atoms, 5×5×5 k-mesh) to 26 s (32 atoms, 64 k-points) on 16 vCPUs (AMD EPYC), summing to 54 s.", "r²SCAN relaxation, 2 runs (16 atoms, 147 k-points, spin-polarised, 8 steps): 36 to 41 s each on 16 vCPUs (AMD EPYC).", "r²SCAN single point with band energies (16 atoms, 144 k-points, bands at 90 k-points): 16 s on 16 vCPUs (AMD EPYC).", "Together these used 60 vCPU-minutes."]}}